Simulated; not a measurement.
{"step": "CH3CH(CH3)OH* → CH3CH(CH2)OH* + H*", "covered_by": "hfac*, 2 in the cell, or 1.3 a nm²", "abbreviations": {"hfac": "hexafluoroacetylacetonate, C5HO2F6"}, "face": "Ru(0001)", "about": "Part of a network of reactions for the thermal atomic layer deposition of Ru on itself. The slab was cut from the crystal at rev-vdW-DF2's lattice (a = 2.711, c = 4.276 Å), and is 6.4 Å thick, with its lowest 50% of atoms held. In rev-vdW-DF2's tests of this slab with Cl, CO and an adatom, a finer k-mesh than the energies' moved an energy of adsorption by up to 0.01 eV (0.5%), a wider cell (where the site was the same) by 0.01 eV (0.6%), and more held layers by 0.07 eV (3.3%), where the percentages are of those energies' mean size.", "method": "Plane-wave PAW DFT in our DFT code. rev-vdW-DF2 made the structures and vibrations, from starts that learned potentials proposed, and r²SCAN+rVV10, optB88-vdW and RPBE are single points on those structures. optB88-vdW is close kin to rev-vdW-DF2, so their agreement shows little. RPBE has no dispersion, so it binds large fragments too weakly, to the slab and to each other. A star marks what is adsorbed. Energies are electronic, with no zero-point energy unless they say so. PET-MAD ran with D3 dispersion. The slab is Ru100, with its lowest 50 atoms held, in a cell of 1.59 nm² by 25 Å, with a dipole correction. Its k-mesh is 2×2 shifted for structures and 3×3 shifted for energies, which are extrapolated from a Gaussian smearing of 0.2 eV. Each energy had a search for lower electronic states. rev-vdW-DF2's also tested for a magnet, and the other methods have spin only where it found one. In a bond or a structure the slab's atoms are marked (s) and the layer's (l), and z is from the slab's highest atom under the layer alone. Atoms count as bonded within 1.22 times the sum of their covalent radii plus 0.1 Å, and hollows of different stacking aren't told apart. Wavenumbers are with the slab held still, so by the reduced mass the stretch of a bond to one of its atoms is too low, by up to about half where that atom is much the lighter. The layer is held still too, so the stretch of a heavy atom's bond to one of its light atoms can be several times too low. The layer's copies are spectators, and whatever the equation names is added to them. Every structure has that same count, which stay whole on the slab but are arranged anew, and its energy is taken against the layer alone, as its own search arranged it, which needn't be the lowest way. What is added can squeeze the spectators into the rest of a small cell, which can cost more than on a wide face at this coverage. Only a metal atom that is added, bare or in a complex, may bond to spectators, and not if one of its ligands is their like. Any other bond to one counts as another species, and so as another step. Whether such a layer would form, or last at a process's temperature, isn't tested here. Each reactant and product is at its lowest found, in a cell of its own with the whole layer.", "the_layer_alone_in_rev-vdW-DF2": {"copies_by_their_bonds": {"C to 1 Ru (×2); C to 2 Ru; O to 2 Ru (×2)": 2}}, "search": "The learned potential PET-MAD began 18 scans and 40 guesses with the bonds half made, tried tops in 64 further arrangements of the spectators, and refined the lowest. DFT tried 3 of its lowest paths, and a lower one may exist. Moves between sites, of the spectators too, are taken to be faster than the step.", "known_errors": ["Against 15 barriers of small molecules on Ru, Rh, Ir and NiAl, derived from measurements (three are those of functionals that match molecular beams, one of them RPBE), the mean absolute error was 0.41 eV (46% of the mean size) in rev-vdW-DF2, 0.50 (55%) in r²SCAN+rVV10, 0.35 (39%) in optB88-vdW and 0.16 (18%) in RPBE. On average rev-vdW-DF2 put the 7 from the gas 0.56 eV (77%) too low, the 5 splittings on the surface 0.29 eV (31%) too low and the 3 recombinations 0.28 eV (22%) too high. In rev-vdW-DF2, 29 differences between them of over 0.2 eV (0.87 on average) were 58% off, and 86% had the right sign. So rev-vdW-DF2 missed our pass mark (0.2 eV and 25%, with differences under 50% off and 85% right in sign). RPBE met it. Trends between faces are barely tested. No measured case had a halogen, a precursor or a large ligand, or was on Mo or a silicide.", "That check is of clean faces. Among spectators only two values were checked, water's binding among O on Ru and CO's barrier to burning among O on Rh (with 0.44 of a layer, against the measured 0.5), and the mean absolute error was 0.18 eV (20% of the mean size) in rev-vdW-DF2, 0.33 (37%) in r²SCAN+rVV10, 0.18 (21%) in optB88-vdW and 0.27 (30%) in RPBE. These are too few for a pass.", "A lower arrangement may exist. A fragment that is no step's reactant has seldom had such a start.", "Of 161 random states and tops on covered faces, a search twice as long from another seed found one lower by over 0.1 eV for 29 (18%), by 1.12 eV at most, and only a higher one for 25. It found one for 1 of the 2 that had none.", "In 14 random cases with no spin in the narrower cells, VASP's r²SCAN+rVV10 gave the saddles' heights over their two ends within 0.008 eV of this program's on average (1.0% of their mean size), and 0.04 eV at worst."], "outcome": "The top is a saddle that was converged on DFT's forces, with a negative curvature along its mode. DFT relaxations from its two sides gave the structures before and after it. Those could stop at 0.05 eV/Å, so either may be a shelf and no true minimum.", "top_above_the_reactants_eV": {"covered": {"rev-vdW-DF2": 0.58, "r²SCAN+rVV10": 0.58, "optB88-vdW": 0.71, "RPBE": 0.86, "range": "0.28 eV, 41% of their mean size (0.13 eV without RPBE)"}, "clean": {"rev-vdW-DF2": 0.6, "r²SCAN+rVV10": 0.57, "optB88-vdW": 0.71, "RPBE": 0.86}}, "top_above_the_free_molecule_eV": {"covered": {"rev-vdW-DF2": -0.82, "r²SCAN+rVV10": -0.98, "optB88-vdW": -0.87, "RPBE": 0.59, "range": "1.57 eV, 193% of their mean size (0.16 eV without RPBE)", "signs": "differ, but only by RPBE's"}, "clean": {"rev-vdW-DF2": -0.31, "r²SCAN+rVV10": -0.54, "optB88-vdW": -0.25, "RPBE": 0.84}}, "rise_of_the_top_from_the_clean_face_eV": {"rev-vdW-DF2": -0.51, "r²SCAN+rVV10": -0.44, "optB88-vdW": -0.61, "RPBE": -0.26, "range": "0.35 eV, 77% of their mean size (0.17 eV without RPBE)", "signs": "agree"}, "rates": {"about": "By transition-state theory, at kT/h over the highest in free energy of the top and the two sides, with no tunnelling, diffusion or count of equivalent paths. Where two fragments meet, a constant is per site, and is to be multiplied by both coverages. The adsorbate's atoms vibrate harmonically on a rigid slab, with imaginary modes and those under 50 cm⁻¹ raised to that, which understates the entropy of what is loosely bound. They leave out the layer's own vibrations and the entropy of its arrangements. The products apart have no energy here, so no rise to them is counted.", "°C": [200, 300, 400], "forward": {"rev-vdW-DF2_zero_point_change_to_the_top_eV": -0.13, "rev-vdW-DF2_prefactor_over_the_top_at_300_°C_per_s": "9.2e+11", "log10_rate_constant_per_s": {"rev-vdW-DF2": [7.1, 8.0, 8.6], "r²SCAN+rVV10": [7.2, 8.0, 8.6], "optB88-vdW": [5.8, 6.9, 7.7], "RPBE": [4.1, 5.5, 6.5], "range": [3.1, 2.5, 2.1], "range_without_RPBE": [1.4, 1.1, 0.9]}}, "from_the_gas": {"about": "Of an ideal gas that is trapped at every collision, and then either leaves or takes this step, on 15 sites a nm². It assumes a free way to where the path begins, which may be a ready hole in the layer, so the real chance may be orders of magnitude lower.", "collisions_per_site_and_s_at_10_Pa": [10000.0, 9500.0, 8700.0], "log10_chance_per_collision_if_the_way_in_is_free": {"rev-vdW-DF2": [0.0, 0.0, 0.0], "r²SCAN+rVV10": [0.0, 0.0, 0.0], "optB88-vdW": [0.0, 0.0, 0.0], "RPBE": [-11.0, -10.0, -9.2], "range": [11.0, 10.0, 9.2], "range_without_RPBE": [0.0, 0.0, 0.0]}}}, "in_rev-vdW-DF2": {"apart": {"CH3CH(CH3)OH*": "O to 1 Ru", "H*": "H to 3 Ru"}, "along_the_path": {"before": {"eV_against_the_top_on_the_structures_mesh": -0.58, "parting_C1–H4_Å": 1.12, "bonded": "O to 1 Ru"}, "top": {"eV_against_the_top_on_the_structures_mesh": 0.0, "parting_C1–H4_Å": 1.56, "bonded": "C to 1 Ru; H to 1 Ru; O to 1 Ru"}, "after": {"eV_against_the_top_on_the_structures_mesh": -0.37, "parting_C1–H4_Å": 2.29, "bonded": "C to 1 Ru; H to 3 Ru; O to 1 Ru"}}, "at_the_top": {"bonds_to_the_slab_Å": {"C1–Ru(s)": [2.28], "H4–Ru(s)": [1.69], "O11–Ru(s)": [2.16]}, "own_bonds_Å": {"C1–C5": 1.52, "C5–C7": 1.52, "C5–O11": 1.47}, "bader_charge_e": 0.01, "bader_charges_e": {"C1": -0.18, "C5": 0.43, "C7": 0.02, "O11": -1.05}, "work_function_eV": {"the_layer_alone": 5.59, "with_it": 5.37}, "wavenumbers_cm-1": "938i 74 114 187 203 229 250 261 437 473 496 575 742 802 887 907 953 1021 1091 1112 1130 1284 1303 1358 1380 1411 1438 1446 1706 2877 2948 2966 2999 3020 3030 3046", "to_the_nearest_spectators_Å": ["H12–O(l) 1.68", "H2–O(l) 2.31"], "structure_Å": "C1 0.00 0.00 2.21; H2 0.02 0.96 2.75; H3 1.01 -0.43 2.30; H4 -0.88 0.72 1.14; C5 -1.05 -0.94 2.78; H6 -2.07 -0.55 2.59; C7 -0.86 -1.20 4.26; H8 0.14 -1.62 4.46; H9 -1.62 -1.91 4.62; H10 -0.96 -0.26 4.83; O11 -1.02 -2.22 2.07; H12 -0.08 -2.57 2.19; Ru(s) 0.15 0.12 -0.06; Ru(s) -1.22 -2.21 -0.08; O(l) 1.57 -2.67 1.91; O(l) 1.15 2.79 1.92"}}, "notes": ["Some of the clean face's values are from a cell of another width."], "doubts": ["The barrier to getting through the layer from the gas has no estimate here, and may be what limits this step."], "run_times": ["a search for a fragment's layers with the learned potential PET-MAD (212 atoms): 6,185 s on 16 vCPUs (AMD EPYC).", "anneals by molecular dynamics, and relaxations with a learned potential, and not DFT (128 atoms): 89 s on one shared H100.", "relaxations with a learned potential, and not DFT (128 atoms): 2 s on one shared H100.", "rev-vdW-DF2 relaxation of a slab in our DFT code, 4 runs (128 atoms): 179 to 399 s each on 16 vCPUs (AMD EPYC, Intel Xeon).", "a run of our DFT code that needed more memory (128 atoms): 363 s on 16 vCPUs (AMD EPYC).", "rev-vdW-DF2 single point on a slab in our DFT code, with a search for lower electronic states (128 atoms): 447 s on 32 vCPUs (AMD EPYC).", "a search for a fragment's poses with the learned potential PET-MAD (112 atoms): 652 s on 16 vCPUs (Intel Xeon).", "a search for a step's saddles with the learned potential PET-MAD, 2 runs (112 to 140 atoms): 778 to 2,317 s each on 16 vCPUs (AMD EPYC, Intel Xeon).", "a search for a fragment's poses among spectators with the learned potential PET-MAD (140 atoms): 617 s on 16 vCPUs (AMD EPYC).", "rev-vdW-DF2 search for a saddle and its ends in our DFT code, with the learned potential PET-MAD choosing the steps (140 atoms): 2,029 s on 16 vCPUs (AMD EPYC).", "rev-vdW-DF2 single point on a slab in our DFT code, with a search for lower electronic states, 3 runs (128 to 140 atoms): 69 to 2,645 s each on 16 vCPUs (AMD EPYC, Intel Xeon).", "r²SCAN+rVV10 single point on a slab in our DFT code, with a search for lower electronic states, 2 runs (128 to 140 atoms): 531 to 574 s each on 16 vCPUs (AMD EPYC, Intel Xeon).", "optB88-vdW single point on a slab in our DFT code, with a search for lower electronic states, 2 runs (128 to 140 atoms): 141 to 155 s each on 16 vCPUs (AMD EPYC).", "RPBE single point on a slab in our DFT code, with a search for lower electronic states, 2 runs (128 to 140 atoms): 119 to 296 s each on 16 vCPUs (AMD EPYC, Intel Xeon).", "rev-vdW-DF2 force constants of an adsorbate by finite differences in our DFT code, 2 runs (140 atoms): 1,722 to 3,371 s each on 16 vCPUs (AMD EPYC, Intel Xeon)."]}